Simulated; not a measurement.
{"formula": "Ba3U2PuO9", "space_group": "C2/m", "property": "orbital make-up of the electronic states", "method": {"name": "r²SCAN+U (U = 1 eV on uranium and 1 eV on Pu), with Löwdin's projections of the states", "program": "dft", "known_error": "We haven't tested it with a U on an f shell, and without a U another choice of orbitals often changes a share by 10 to 60% of itself, and typically moves a centre by 0.1 eV, or by 0.3 for an early metal's d and 0.7 for a metal's p."}, "notes": ["The DFT code projects the states on free atoms' orbitals, made orthogonal by Löwdin's method, and our own script averages over energy, so counts and shares are approximate.", "A shell's centre is the mean energy of the middle 80% of its filled states, over all its element's atoms, and its marks are the means around their 10% and 90% points. Its count includes its share of the bonds, so a formally empty shell has one too.", "What a shell has below the lowest energy that is counted, as in the 2s bands of N, O and F, is left out, so its count can be short.", "Energies are from the valence-band top, and states are counted down to −12 eV, or −17 for Ba 5p. A shell may have gaps between its marks, so its centre is a mean and needn't be a level. Weight in a distant band can pull a mark far out, and the centre too.", "The U lowers the filled states of the shell that it acts on and raises the empty ones, so these figures depend on its size.", "In reality the 5f states of U and Pu are much changed by spin–orbit coupling and by correlation, which are left out, so their figures are only a rough guide.", "The shares of the highest filled and the lowest empty state are means over any states that are degenerate with them. Those within 0.3 eV can differ, since a flatter band nearby can outweigh that state.", "The rest of the states lies in shells that aren't named, such as most elements' outer s, or in no orbital, as between the atoms. Most metals' empty p shells aren't projected on, so their neighbours' counts and shares take in part of that weight.", "The empty d shell of Ba is projected on for the shares, and not for the counts.", "The d shells of Ba, U and Pu are wide enough to take in part of the neighbours' states, so their weight in the filled states can be too high.", "These states are calculated without spin–orbit coupling, which would split Ba 5p.", "The remaining notes are on the crystal's structure and ground state.", "The ground state's moments on uranium and plutonium are the spins alone, without the orbital moments that spin–orbit coupling brings. The real moments on uranium and plutonium, and their order, may be quite different, or they may vanish.", "The ground state's two gaps alone don't show whether spin–orbit coupling has inverted the bands.", "In our tests on UO₂, CeO₂ and CeF₃, the gap in r²SCAN+U was about 1 to 3 eV too narrow (against the measured gaps in Chen and Kaltsoyannis, J. Phys. Chem. C 126, 11426, 2022; Lukens et al., Chemical Science, 2023; and Itoh et al., Journal of Luminescence, 2009).", "r²SCAN+U can choose the wrong magnetic order, or give one to a crystal that really has none."], "caution": "The crystal's structure or ground state is in some doubt; see the notes after the results.", "values": {"filled_shells": {"Ba 5p": {"electrons_per_atom": 5.9, "centre_eV": -14.65, "lower_mark_eV": -14.8, "upper_mark_eV": -14.3}, "U 6d": {"electrons_per_atom": 1.6, "centre_eV": -5.96, "lower_mark_eV": -6.7, "upper_mark_eV": -4.9}, "U 5f": {"electrons_per_atom": 2.7, "centre_eV": -2.94, "lower_mark_eV": -5.4, "upper_mark_eV": -0.4}, "Pu 6d": {"electrons_per_atom": 1.3, "centre_eV": -5.55, "lower_mark_eV": -6.5, "upper_mark_eV": -4.5}, "Pu 5f": {"electrons_per_atom": 5.3, "centre_eV": -1.3, "lower_mark_eV": -4.0, "upper_mark_eV": -0.8}, "O 2p": {"electrons_per_atom": 4.8, "centre_eV": -5.03, "lower_mark_eV": -6.3, "upper_mark_eV": -3.9}}, "shares_within_0.3_eV_of_the_valence_band_top_percent": {"U 5f": 82, "O 2p": 8, "Pu 5f": 3, "U 6d": 2, "Ba 5d": 1, "Pu 6d": 1, "the rest": 3}, "shares_within_0.3_eV_of_the_conduction_band_bottom_percent": {"U 5f": 75, "O 2p": 12, "Pu 5f": 5, "Ba 5d": 3, "Pu 6d": 1, "U 6d": 1, "the rest": 3}, "shares_of_the_highest_filled_state_percent": {"U 5f": 81, "O 2p": 11, "Pu 5f": 2, "U 6d": 2, "Ba 5d": 1, "the rest": 3}, "shares_of_the_lowest_empty_state_percent": {"U 5f": 80, "O 2p": 13, "Pu 6d": 2, "U 6d": 1, "the rest": 4}, "other_spins_edge_below_the_valence_band_top_eV": 3.31, "other_spins_edge_above_the_conduction_band_bottom_eV": 0.91, "top_and_bottom_have_opposite_spins": false}, "structure": {"cell": {"a": 10.889, "b": 6.237, "c": 7.724, "beta": 90.22}, "sites": [["Ba", "2a", 0, 0, 0], ["Ba", "4i", 0.3278, 0, 0.3326], ["U", "4i", 0.3265, 0, 0.8295], ["Pu", "2c", 0, 0, 0.5], ["O", "2b", 0, 0.5, 0], ["O", "4e", 0.25, 0.25, 0], ["O", "4i", 0.1425, 0, 0.7174], ["O", "8j", 0.1184, 0.2554, 0.3526]], "relaxed_in": "r²SCAN+U (U = 1 eV on uranium and 1 eV on Pu)", "starting_structure": "a calculated one from the Alexandria database"}, "ground_state": {"method": "r²SCAN+U", "program": "dft", "energy_above_hull_meV_per_atom": 52, "magnetic_order": "ferromagnetic", "kind_of_order_is_decided_in_this_method": false}, "notes_on_the_results": {"notes": ["The highest energy at which Ba 5p holds most of the states is −14.32 eV, and the next band begins 7.35 eV above that.", "The remaining notes are on the crystal's structure and ground state.", "The crystal's relaxation moved far from the starting structure.", "The crystal's relaxation began in space group P-3m1 with 15 atoms in the primitive cell, and didn't keep that symmetry.", "The magnetic order is undecided, since the lowest states are too close to rank with confidence.", "The electrons with a U may settle in several states, and this is the lowest that a search found in this cell. An order of f orbitals can distort a crystal far more here than it really does."]}, "run_times": {"this_property": ["r²SCAN+U single point with density of states, 2 runs (15 atoms, 144 k-points, 700-point k-mesh for the density of states, spin-polarised): 2.3 to 2.7 min each on 16 vCPUs (Intel Xeon).", "Of these, the runs added for the analysis of the shells (methods run: r²SCAN+U) used 43 vCPU-minutes.", "Of these, the runs added for the analysis of the band edges (methods run: r²SCAN+U) used 37 vCPU-minutes.", "A calculation may also rest on runs that weren't added for it."]}}